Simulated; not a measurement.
{"fragment": "Hacac", "formula": "C5H8O2", "abbreviations": {"Hacac": "acetylacetone (enol), C5H8O2"}, "face": "CoAl(110)", "about": "Part of a network of reactions for the thermal atomic layer deposition of CoAl on itself. The slab was cut from the crystal at rev-vdW-DF2's lattice (a = 2.839 Å), and is 6.2 Å thick, with its lowest 50% of atoms held and Al and Co outermost. It's the face that NiAl and RhAl have lowest in rev-vdW-DF2, and its surface energy is 5% above that of CoAl's own lowest, (210), at the middle of the film's range of chemical potentials. In rev-vdW-DF2's tests of this slab with Cl, CO and an adatom, a finer k-mesh than the energies' moved an energy of adsorption by up to 0.02 eV (0.8%), a wider cell (where the site was the same) by 0.006 eV (0.3%), and more held layers by 0.04 eV (1.9%), where the percentages are of those energies' mean size. The clean slab has no moment in rev-vdW-DF2, but r²SCAN+rVV10 has a magnetic state that is 41 meV an atom lower, which isn't used.", "method": "Plane-wave PAW DFT. rev-vdW-DF2 made the structures and vibrations, from starts that learned potentials proposed, and r²SCAN+rVV10, optB88-vdW and RPBE are single points on those structures. optB88-vdW is close kin to rev-vdW-DF2, so their agreement shows little, and RPBE has no dispersion, so it binds large fragments too weakly. A star marks what is adsorbed. Each fragment is alone in its cell on a clean face, where a film that grows is crowded and rough. Energies are electronic, with no zero-point energy unless they say so. The slab is Al32Co32, with its lowest 32 atoms held, in a cell of 0.91 nm² by 22.5 Å, with a dipole correction. Its k-mesh is 2×2 shifted for structures and 3×3 shifted for energies, which are extrapolated from a Gaussian smearing of 0.2 eV. Each energy had a search for lower electronic states. rev-vdW-DF2's also tested for a magnet, and the other methods have spin only where it found one. Free molecules and solids were relaxed in rev-vdW-DF2 too, in cells and meshes of their own, and each method has one cutoff for them and the slab. Atoms count as bonded within 1.22 times the sum of their covalent radii plus 0.1 Å, and hollows of different stacking aren't told apart. Wavenumbers are with the slab held still, so by the reduced mass the stretch of a bond to one of its atoms is too low, by up to about half where that atom is much the lighter.", "search": "The learned potential PET-MAD relaxed 112 starts, which were made by docking it at random sites. It then tried 96 changes to the lowest. Another learned potential relaxed 144 more starts. DFT relaxed 5 of the proposed structures.", "known_errors": ["Against 9 binding energies of H, O and small molecules on Ru, Rh and Ir, derived from measurements, the mean absolute error was 0.33 eV (29% of the mean size) in rev-vdW-DF2, 0.49 (43%) in r²SCAN+rVV10, 0.33 (29%) in optB88-vdW and 0.29 (25%) in RPBE. In rev-vdW-DF2, all of them were too strong. RPBE's error is mostly that of NH₃ and two alkanes, which it binds too weakly or not at all. In rev-vdW-DF2, 7 differences between them of over 0.2 eV (0.61 on average) were 25% off, and 100% had the right sign. So rev-vdW-DF2 missed our pass mark (0.2 eV and 25%, with differences under 50% off and 85% right in sign). Trends between faces are barely tested. No measured case had a halogen, a precursor or a large ligand, or was on Mo or a compound.", "A random 75 early fragments were searched again, about three times as hard and from another seed. In rev-vdW-DF2 that found a state over 0.1 eV lower (3% of a mean formation energy) in 6 of them, by at most 0.8 eV. The larger ones among them had had about 50 to 65 starts on PET-MAD, where later ones have 112."], "first_starts_that_became_something_else_on_PET-MAD": {"CH3CCHC(CH3)O* + OH*": 1}, "adsorption_energy_eV": {"reaction": "Hacac(g) → Hacac*", "rev-vdW-DF2": -1.55, "r²SCAN+rVV10": -1.89, "optB88-vdW": -1.5, "RPBE": 0.3, "range": "2.19 eV, 167% of their mean size (0.39 eV without RPBE)", "signs": "differ, but only by RPBE's"}, "formation_energy_eV": {"reaction": "5 CH4(g) + 2 H2O(g) → Hacac* + 8 H2(g)", "rev-vdW-DF2": 3.75, "r²SCAN+rVV10": 4.13, "optB88-vdW": 3.72, "RPBE": 6.42, "range": "2.70 eV, 60% of their mean size (0.41 eV without RPBE)", "signs": "agree"}, "desorption": {"about": "Whole, by detailed balance with an ideal gas, assuming that every collision sticks with no barrier, on 15 sites a nm². It may react sooner. The adsorbate's atoms vibrate harmonically on a rigid slab, with imaginary modes and those under 50 cm⁻¹ raised to that, which understates the entropy of what is loosely bound.", "°C": [200, 300, 400], "rev-vdW-DF2_zero_point_change_on_adsorbing_eV": -0.01, "free_energy_of_adsorption_at_10_Pa_eV": {"rev-vdW-DF2": [-0.01, 0.31, 0.62], "r²SCAN+rVV10": [-0.36, -0.04, 0.27], "optB88-vdW": [0.03, 0.35, 0.67]}, "log10_rate_constant_per_s": {"rev-vdW-DF2": [3.8, 6.6, 8.5], "r²SCAN+rVV10": [0.1, 3.5, 5.9], "optB88-vdW": [4.3, 7.0, 8.8], "range": [4.2, 3.5, 2.9]}, "unbound_at_this_structure_or_too_weakly_bound_for_a_rate_in": ["RPBE"]}, "in_rev-vdW-DF2": {"bonded": "C to 1 Co (×3); O to 2 Al and 1 Co; O to 1 Al", "bonds_to_the_slab_Å": {"C5–Co(s)": [1.98], "O6–Al(s)": [1.99, 2.03], "O6–Co(s)": [2.02], "C7–Co(s)": [2.04], "C9–Co(s)": [2.08], "O14–Al(s)": [2.07]}, "own_bonds_Å": {"C1–C5": 1.5, "C5–O6": 1.42, "C5–C7": 1.49, "C7–C9": 1.43, "C9–C10": 1.51, "C9–O14": 1.47}, "bader_charge_e": -1.43, "bader_charges_e": {"C1": 0.03, "C5": 0.32, "O6": -1.32, "C7": -0.16, "C9": 0.19, "C10": 0.03, "O14": -1.16}, "work_function_eV": {"clean": 5.0, "with_it": 3.98}, "d_band_centre_of_the_bonded_atoms_when_clean_eV": -0.72, "largest_move_of_a_slab_atom_Å": 0.23, "wavenumbers_cm-1": "115 119 138 193 216 218 235 245 266 318 337 382 431 469 498 546 575 646 733 769 857 918 985 1011 1023 1074 1112 1137 1183 1238 1345 1354 1404 1416 1424 1428 1447 2905 2911 2950 2974 2986 3019 3035 3180", "poses_and_their_eV_above_it_on_the_structures_mesh": [["C to 1 Co (×3); O to 2 Al and 1 Co; O to 1 Al", 0.0], ["C to 1 Co (×3); O to 2 Al and 1 Co; O to 1 Al", 0.05], ["C to 1 Co (×2); O to 1 Al and 1 Co; C to 1 Al and 1 Co; O to 1 Al", 0.08], ["C to 1 Al and 1 Co; O to 1 Al (×2); C to 1 Co (×2)", 0.16]], "structure_Å": "C1 0.00 0.00 2.92; H2 -0.62 0.17 3.82; H3 0.55 0.92 2.69; H4 0.72 -0.80 3.15; C5 -0.87 -0.39 1.76; O6 -1.61 0.68 1.21; C7 -1.81 -1.55 1.87; H8 -2.74 -1.33 2.43; C9 -1.33 -2.89 1.93; C10 -1.96 -3.88 2.89; H11 -1.67 -4.91 2.67; H12 -1.65 -3.64 3.92; H13 -3.06 -3.82 2.82; O14 0.13 -2.92 2.02; H15 0.43 -3.87 1.94; Co(s) -0.38 -0.17 -0.14; Al(s) -1.20 2.26 0.00; Al(s) -2.98 -0.04 -0.04; Co(s) -2.01 -2.41 0.02; Al(s) 0.54 -2.44 0.04"}, "run_times": ["a search for a fragment's poses with the learned potential PET-MAD (79 atoms): 883 s on 16 vCPUs (AMD EPYC).", "relaxations with a learned potential, and not DFT (79 atoms): 19 s on one shared H100.", "rev-vdW-DF2 relaxation of a slab, 6 runs (64 to 79 atoms): 17 to 145 s each on 16 vCPUs (AMD EPYC, Intel Xeon).", "rev-vdW-DF2 single point on a slab, with a search for lower electronic states, 3 runs (64 to 79 atoms): 11 to 356 s each on 16 vCPUs (AMD EPYC).", "r²SCAN+rVV10 single point on a slab, with a search for lower electronic states, 2 runs (64 to 79 atoms): 62 to 85 s each on 16 vCPUs (AMD EPYC).", "optB88-vdW single point on a slab, with a search for lower electronic states, 2 runs (64 to 79 atoms): 23 to 29 s each on 16 vCPUs (AMD EPYC).", "RPBE single point on a slab, with a search for lower electronic states, 2 runs (64 to 79 atoms): 15 to 23 s each on 16 vCPUs (AMD EPYC).", "rev-vdW-DF2 force constants of an adsorbate by finite differences in the DFT code, 3 runs (79 atoms): 237 to 381 s each on 16 vCPUs (AMD EPYC)."]}